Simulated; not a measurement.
{"series": "Core levels after adsorption of APTES on hydroxylated amorphous oxides", "what_changes": "the oxide", "about": "These values are gathered from the members' own records, and the series may have further members that aren't given here. A pair of members is compared in the methods that have both. The methods disagree on it if two put it in opposite orders, each by more than any stated margin, and it's otherwise too close to tell if one is within that margin. Signs are counted likewise. A percentage is null where the mean size is within the margin. Agreement between methods doesn't show that they're right.", "quantities": [{"quantity": "Si 2p3/2 binding energy from the clean face's vacuum level, in eV", "methods_and_checks": ["Plane-wave PAW DFT in VASP 6.6.1, as the difference of total energies with and without a core hole, corrected on a surface for the hole's periodic images. Each functional takes the same structure, which r²SCAN+rVV10 in our DFT code relaxed, mostly from a learned potential's proposal. Each element's binding energies are tied to one measured line, so the functionals' agreement on their size shows little, and it's their changes between members that test them. The runs have a frozen core, and on our test molecules r²SCAN's 2p shifts of Al, Si, P and S were on average 6 to 7% larger than all-electron PySCF's, by up to 0.6 eV, and some metals' were off by as large a share or more. A small shift whose initial- and final-state parts nearly cancel can be off by a larger one. A member with unlike atoms of an element gives the sort that its note names. Unless the quantity names an element, that atom can be of another element from one member to the next, as the one that binds comes first. Outside metals each face has its own zero, its vacuum level, so a change of binding energy between faces includes that of their potentials, and spectra wouldn't show it as it stands. Members can differ in their site and coverage, and their own records have the known errors."], "members": [{"member": "amorphous Al₂O₃ with 7.2 OH per nm²", "note": "2p3/2 of Si in APTES, bonded to 3 O and C; its sort is unchecked against measurements", "r²SCAN": 107.14, "HSE06": 107.19, "PBEsol": 107.0}, {"member": "amorphous SiO₂ with 4.1 OH per nm²", "note": "2p3/2 of Si in APTES (which has no bond to the surface), bonded to 3 O and C; its sort is unchecked against measurements", "r²SCAN": 107.6, "HSE06": 107.65, "PBEsol": 107.45}], "agreement": {"margin": 0.1, "all methods": {"on_each_member's_sign": {"agree": 2, "disagree": 0}, "on_each_pair's_order": {"agree": 1, "disagree": 0}}, "HSE06 against r²SCAN": {"on_each_member's_sign": {"agree": 2, "disagree": 0}, "on_each_pair's_order": {"agree": 1, "disagree": 0}, "mean_difference": 0.05, "mean_absolute_difference_as_percent_of_the_mean_size": 0.0, "mean_absolute_difference_in_changes_between_members_as_percent_of_their_mean_size": 0.0}, "PBEsol against r²SCAN": {"on_each_member's_sign": {"agree": 2, "disagree": 0}, "on_each_pair's_order": {"agree": 1, "disagree": 0}, "mean_difference": -0.145, "mean_absolute_difference_as_percent_of_the_mean_size": 0.1, "mean_absolute_difference_in_changes_between_members_as_percent_of_their_mean_size": 2.2}}}, {"quantity": "shift from free APTES's Si bonded to 3 O and C, in eV", "methods_and_checks": ["Plane-wave PAW DFT in VASP 6.6.1, as the difference of total energies with and without a core hole, corrected on a surface for the hole's periodic images. Each functional takes the same structure, which r²SCAN+rVV10 in our DFT code relaxed, mostly from a learned potential's proposal. Each element's binding energies are tied to one measured line, so the functionals' agreement on their size shows little, and it's their changes between members that test them. The runs have a frozen core, and on our test molecules r²SCAN's 2p shifts of Al, Si, P and S were on average 6 to 7% larger than all-electron PySCF's, by up to 0.6 eV, and some metals' were off by as large a share or more. A small shift whose initial- and final-state parts nearly cancel can be off by a larger one. A member with unlike atoms of an element gives the sort that its note names. Unless the quantity names an element, that atom can be of another element from one member to the next, as the one that binds comes first. Outside metals each face has its own zero, its vacuum level, so a change of binding energy between faces includes that of their potentials, and spectra wouldn't show it as it stands. Members can differ in their site and coverage, and their own records have the known errors."], "members": [{"member": "amorphous Al₂O₃ with 7.2 OH per nm²", "note": "2p3/2 of Si in APTES, bonded to 3 O and C; counted from free APTES's Si bonded to 3 O and C; its sort is unchecked against measurements", "r²SCAN": 0.3, "HSE06": 0.32, "PBEsol": 0.26}, {"member": "amorphous SiO₂ with 4.1 OH per nm²", "note": "2p3/2 of Si in APTES (which has no bond to the surface), bonded to 3 O and C; counted from free APTES's Si bonded to 3 O and C; its sort is unchecked against measurements", "r²SCAN": 0.77, "HSE06": 0.78, "PBEsol": 0.71}], "agreement": {"margin": 0.1, "all methods": {"on_each_member's_sign": {"agree": 2, "disagree": 0}, "on_each_pair's_order": {"agree": 1, "disagree": 0}}, "HSE06 against r²SCAN": {"on_each_member's_sign": {"agree": 2, "disagree": 0}, "on_each_pair's_order": {"agree": 1, "disagree": 0}, "mean_difference": 0.015, "mean_absolute_difference_as_percent_of_the_mean_size": 2.8, "mean_absolute_difference_in_changes_between_members_as_percent_of_their_mean_size": 2.1}, "PBEsol against r²SCAN": {"on_each_member's_sign": {"agree": 2, "disagree": 0}, "on_each_pair's_order": {"agree": 1, "disagree": 0}, "mean_difference": -0.05, "mean_absolute_difference_as_percent_of_the_mean_size": 9.3, "mean_absolute_difference_in_changes_between_members_as_percent_of_their_mean_size": 4.3}}}, {"quantity": "N 1s binding energy from the clean face's vacuum level, in eV", "methods_and_checks": ["Plane-wave PAW DFT in VASP 6.6.1, as the difference of total energies with and without a core hole, corrected on a surface for the hole's periodic images. Each functional takes the same structure, which r²SCAN+rVV10 in our DFT code relaxed, mostly from a learned potential's proposal. Each element's binding energies are tied to one measured line, so the functionals' agreement on their size shows little, and it's their changes between members that test them. The runs have a frozen core, and on our test molecules r²SCAN's 2p shifts of Al, Si, P and S were on average 6 to 7% larger than all-electron PySCF's, by up to 0.6 eV, and some metals' were off by as large a share or more. A small shift whose initial- and final-state parts nearly cancel can be off by a larger one. A member with unlike atoms of an element gives the sort that its note names. Unless the quantity names an element, that atom can be of another element from one member to the next, as the one that binds comes first. Outside metals each face has its own zero, its vacuum level, so a change of binding energy between faces includes that of their potentials, and spectra wouldn't show it as it stands. Members can differ in their site and coverage, and their own records have the known errors."], "members": [{"member": "amorphous Al₂O₃ with 7.2 OH per nm²", "note": "1s of N in APTES, bonded to 2 H and C, and to Al of the surface; its sort is unchecked against measurements", "r²SCAN": 405.23, "HSE06": 405.3, "PBEsol": 405.19}, {"member": "amorphous SiO₂ with 4.1 OH per nm²", "note": "1s of N in APTES (which has no bond to the surface), bonded to 2 H and C; its sort is unchecked against measurements", "r²SCAN": 405.07, "HSE06": 405.1, "PBEsol": 405.05}], "agreement": {"margin": 0.1, "all methods": {"on_each_member's_sign": {"agree": 2, "disagree": 0}, "on_each_pair's_order": {"agree": 1, "disagree": 0}}, "HSE06 against r²SCAN": {"on_each_member's_sign": {"agree": 2, "disagree": 0}, "on_each_pair's_order": {"agree": 1, "disagree": 0}, "mean_difference": 0.05, "mean_absolute_difference_as_percent_of_the_mean_size": 0.0, "mean_absolute_difference_in_changes_between_members_as_percent_of_their_mean_size": 25.0}, "PBEsol against r²SCAN": {"on_each_member's_sign": {"agree": 2, "disagree": 0}, "on_each_pair's_order": {"agree": 1, "disagree": 0}, "mean_difference": -0.03, "mean_absolute_difference_as_percent_of_the_mean_size": 0.0, "mean_absolute_difference_in_changes_between_members_as_percent_of_their_mean_size": 12.5}}}, {"quantity": "shift from free APTES's N bonded to 2 H and C, in eV", "methods_and_checks": ["Plane-wave PAW DFT in VASP 6.6.1, as the difference of total energies with and without a core hole, corrected on a surface for the hole's periodic images. Each functional takes the same structure, which r²SCAN+rVV10 in our DFT code relaxed, mostly from a learned potential's proposal. Each element's binding energies are tied to one measured line, so the functionals' agreement on their size shows little, and it's their changes between members that test them. The runs have a frozen core, and on our test molecules r²SCAN's 2p shifts of Al, Si, P and S were on average 6 to 7% larger than all-electron PySCF's, by up to 0.6 eV, and some metals' were off by as large a share or more. A small shift whose initial- and final-state parts nearly cancel can be off by a larger one. A member with unlike atoms of an element gives the sort that its note names. Unless the quantity names an element, that atom can be of another element from one member to the next, as the one that binds comes first. Outside metals each face has its own zero, its vacuum level, so a change of binding energy between faces includes that of their potentials, and spectra wouldn't show it as it stands. Members can differ in their site and coverage, and their own records have the known errors."], "members": [{"member": "amorphous Al₂O₃ with 7.2 OH per nm²", "note": "1s of N in APTES, bonded to 2 H and C, and to Al of the surface; counted from free APTES's N bonded to 2 H and C; its sort is unchecked against measurements", "r²SCAN": 0.67, "HSE06": 0.73, "PBEsol": 0.59}, {"member": "amorphous SiO₂ with 4.1 OH per nm²", "note": "1s of N in APTES (which has no bond to the surface), bonded to 2 H and C; counted from free APTES's N bonded to 2 H and C; its sort is unchecked against measurements", "r²SCAN": 0.51, "HSE06": 0.54, "PBEsol": 0.45}], "agreement": {"margin": 0.1, "all methods": {"on_each_member's_sign": {"agree": 2, "disagree": 0}, "on_each_pair's_order": {"agree": 1, "disagree": 0}}, "HSE06 against r²SCAN": {"on_each_member's_sign": {"agree": 2, "disagree": 0}, "on_each_pair's_order": {"agree": 1, "disagree": 0}, "mean_difference": 0.045, "mean_absolute_difference_as_percent_of_the_mean_size": 7.6, "mean_absolute_difference_in_changes_between_members_as_percent_of_their_mean_size": 18.7}, "PBEsol against r²SCAN": {"on_each_member's_sign": {"agree": 2, "disagree": 0}, "on_each_pair's_order": {"agree": 1, "disagree": 0}, "mean_difference": -0.07, "mean_absolute_difference_as_percent_of_the_mean_size": 11.9, "mean_absolute_difference_in_changes_between_members_as_percent_of_their_mean_size": 12.5}}}, {"quantity": "O 1s binding energy from the clean face's vacuum level, in eV", "methods_and_checks": ["Plane-wave PAW DFT in VASP 6.6.1, as the difference of total energies with and without a core hole, corrected on a surface for the hole's periodic images. Each functional takes the same structure, which r²SCAN+rVV10 in our DFT code relaxed, mostly from a learned potential's proposal. Each element's binding energies are tied to one measured line, so the functionals' agreement on their size shows little, and it's their changes between members that test them. The runs have a frozen core, and on our test molecules r²SCAN's 2p shifts of Al, Si, P and S were on average 6 to 7% larger than all-electron PySCF's, by up to 0.6 eV, and some metals' were off by as large a share or more. A small shift whose initial- and final-state parts nearly cancel can be off by a larger one. A member with unlike atoms of an element gives the sort that its note names. Unless the quantity names an element, that atom can be of another element from one member to the next, as the one that binds comes first. Outside metals each face has its own zero, its vacuum level, so a change of binding energy between faces includes that of their potentials, and spectra wouldn't show it as it stands. Members can differ in their site and coverage, and their own records have the known errors."], "members": [{"member": "amorphous Al₂O₃ with 7.2 OH per nm²", "note": "1s of O in APTES, bonded to C and Si; the mean of 2 at 537.31 and 1 at 537.66 in r²SCAN; its sort is unchecked against measurements", "r²SCAN": 537.43, "HSE06": 537.41, "PBEsol": 537.49}, {"member": "amorphous SiO₂ with 4.1 OH per nm²", "note": "1s of O in APTES (which has no bond to the surface), bonded to C and Si; the mean of 2 at 537.73 and 1 at 538.32 in r²SCAN; its sort is unchecked against measurements", "r²SCAN": 537.93, "HSE06": 537.9, "PBEsol": 537.97}], "agreement": {"margin": 0.1, "all methods": {"on_each_member's_sign": {"agree": 2, "disagree": 0}, "on_each_pair's_order": {"agree": 1, "disagree": 0}}, "HSE06 against r²SCAN": {"on_each_member's_sign": {"agree": 2, "disagree": 0}, "on_each_pair's_order": {"agree": 1, "disagree": 0}, "mean_difference": -0.025, "mean_absolute_difference_as_percent_of_the_mean_size": 0.0, "mean_absolute_difference_in_changes_between_members_as_percent_of_their_mean_size": 2.0}, "PBEsol against r²SCAN": {"on_each_member's_sign": {"agree": 2, "disagree": 0}, "on_each_pair's_order": {"agree": 1, "disagree": 0}, "mean_difference": 0.05, "mean_absolute_difference_as_percent_of_the_mean_size": 0.0, "mean_absolute_difference_in_changes_between_members_as_percent_of_their_mean_size": 4.0}}}, {"quantity": "shift from free APTES's O bonded to C and Si, in eV", "methods_and_checks": ["Plane-wave PAW DFT in VASP 6.6.1, as the difference of total energies with and without a core hole, corrected on a surface for the hole's periodic images. Each functional takes the same structure, which r²SCAN+rVV10 in our DFT code relaxed, mostly from a learned potential's proposal. Each element's binding energies are tied to one measured line, so the functionals' agreement on their size shows little, and it's their changes between members that test them. The runs have a frozen core, and on our test molecules r²SCAN's 2p shifts of Al, Si, P and S were on average 6 to 7% larger than all-electron PySCF's, by up to 0.6 eV, and some metals' were off by as large a share or more. A small shift whose initial- and final-state parts nearly cancel can be off by a larger one. A member with unlike atoms of an element gives the sort that its note names. Unless the quantity names an element, that atom can be of another element from one member to the next, as the one that binds comes first. Outside metals each face has its own zero, its vacuum level, so a change of binding energy between faces includes that of their potentials, and spectra wouldn't show it as it stands. Members can differ in their site and coverage, and their own records have the known errors."], "members": [{"member": "amorphous Al₂O₃ with 7.2 OH per nm²", "note": "1s of O in APTES, bonded to C and Si; the mean of 2 at -0.00 and 1 at 0.35 in r²SCAN; counted from free APTES's O bonded to C and Si; its sort is unchecked against measurements", "r²SCAN": 0.11, "HSE06": 0.13, "PBEsol": 0.08}, {"member": "amorphous SiO₂ with 4.1 OH per nm²", "note": "1s of O in APTES (which has no bond to the surface), bonded to C and Si; the mean of 2 at 0.42 and 1 at 1.01 in r²SCAN; counted from free APTES's O bonded to C and Si; its sort is unchecked against measurements", "r²SCAN": 0.61, "HSE06": 0.62, "PBEsol": 0.56}], "agreement": {"margin": 0.1, "all methods": {"on_each_member's_sign": {"agree": 1, "disagree": 0, "too_close_to_tell": 1}, "on_each_pair's_order": {"agree": 1, "disagree": 0}}, "HSE06 against r²SCAN": {"on_each_member's_sign": {"agree": 2, "disagree": 0}, "on_each_pair's_order": {"agree": 1, "disagree": 0}, "mean_difference": 0.015, "mean_absolute_difference_as_percent_of_the_mean_size": 4.2, "mean_absolute_difference_in_changes_between_members_as_percent_of_their_mean_size": 2.0}, "PBEsol against r²SCAN": {"on_each_member's_sign": {"agree": 1, "disagree": 0, "too_close_to_tell": 1}, "on_each_pair's_order": {"agree": 1, "disagree": 0}, "mean_difference": -0.04, "mean_absolute_difference_as_percent_of_the_mean_size": 11.1, "mean_absolute_difference_in_changes_between_members_as_percent_of_their_mean_size": 4.0}}}, {"quantity": "C 1s binding energy from the clean face's vacuum level, in eV", "methods_and_checks": ["Plane-wave PAW DFT in VASP 6.6.1, as the difference of total energies with and without a core hole, corrected on a surface for the hole's periodic images. Each functional takes the same structure, which r²SCAN+rVV10 in our DFT code relaxed, mostly from a learned potential's proposal. Each element's binding energies are tied to one measured line, so the functionals' agreement on their size shows little, and it's their changes between members that test them. The runs have a frozen core, and on our test molecules r²SCAN's 2p shifts of Al, Si, P and S were on average 6 to 7% larger than all-electron PySCF's, by up to 0.6 eV, and some metals' were off by as large a share or more. A small shift whose initial- and final-state parts nearly cancel can be off by a larger one. A member with unlike atoms of an element gives the sort that its note names. Unless the quantity names an element, that atom can be of another element from one member to the next, as the one that binds comes first. Outside metals each face has its own zero, its vacuum level, so a change of binding energy between faces includes that of their potentials, and spectra wouldn't show it as it stands. Members can differ in their site and coverage, and their own records have the known errors."], "members": [{"member": "amorphous Al₂O₃ with 7.2 OH per nm²", "note": "1s of C in APTES, bonded to 2 H, C and Si; its sort is unchecked against measurements", "r²SCAN": 289.52, "HSE06": 289.58, "PBEsol": 289.57}, {"member": "amorphous SiO₂ with 4.1 OH per nm²", "note": "1s of C in APTES (which has no bond to the surface), bonded to 2 H, O and C; the mean of 1 at 291.91 and 2 at 292.49 in r²SCAN; its sort is unchecked against measurements", "r²SCAN": 292.3, "HSE06": 292.34, "PBEsol": 292.22}]}, {"quantity": "shift from free APTES's C bonded to 2 H, C and Si, in eV", "methods_and_checks": ["Plane-wave PAW DFT in VASP 6.6.1, as the difference of total energies with and without a core hole, corrected on a surface for the hole's periodic images. Each functional takes the same structure, which r²SCAN+rVV10 in our DFT code relaxed, mostly from a learned potential's proposal. Each element's binding energies are tied to one measured line, so the functionals' agreement on their size shows little, and it's their changes between members that test them. The runs have a frozen core, and on our test molecules r²SCAN's 2p shifts of Al, Si, P and S were on average 6 to 7% larger than all-electron PySCF's, by up to 0.6 eV, and some metals' were off by as large a share or more. A small shift whose initial- and final-state parts nearly cancel can be off by a larger one. A member with unlike atoms of an element gives the sort that its note names. Unless the quantity names an element, that atom can be of another element from one member to the next, as the one that binds comes first. Outside metals each face has its own zero, its vacuum level, so a change of binding energy between faces includes that of their potentials, and spectra wouldn't show it as it stands. Members can differ in their site and coverage, and their own records have the known errors."], "members": [{"member": "amorphous Al₂O₃ with 7.2 OH per nm²", "note": "1s of C in APTES, bonded to 2 H, C and Si; counted from free APTES's C bonded to 2 H, C and Si; its sort is unchecked against measurements", "r²SCAN": 0.06, "HSE06": 0.07, "PBEsol": 0.0}, {"member": "amorphous SiO₂ with 4.1 OH per nm²", "note": "1s of C in APTES (which has no bond to the surface), bonded to 2 H, C and Si; counted from free APTES's C bonded to 2 H, C and Si; its sort is unchecked against measurements", "r²SCAN": 0.6, "HSE06": 0.61, "PBEsol": 0.55}], "agreement": {"margin": 0.1, "all methods": {"on_each_member's_sign": {"agree": 1, "disagree": 0, "too_close_to_tell": 1}, "on_each_pair's_order": {"agree": 1, "disagree": 0}}, "HSE06 against r²SCAN": {"on_each_member's_sign": {"agree": 1, "disagree": 0, "too_close_to_tell": 1}, "on_each_pair's_order": {"agree": 1, "disagree": 0}, "mean_difference": 0.01, "mean_absolute_difference_as_percent_of_the_mean_size": 3.0, "mean_absolute_difference_in_changes_between_members_as_percent_of_their_mean_size": 0.0}, "PBEsol against r²SCAN": {"on_each_member's_sign": {"agree": 1, "disagree": 0, "too_close_to_tell": 1}, "on_each_pair's_order": {"agree": 1, "disagree": 0}, "mean_difference": -0.055, "mean_absolute_difference_as_percent_of_the_mean_size": 16.7, "mean_absolute_difference_in_changes_between_members_as_percent_of_their_mean_size": 1.9}}}, {"quantity": "shift from free APTES's C bonded to 2 H, N and C, in eV", "methods_and_checks": ["Plane-wave PAW DFT in VASP 6.6.1, as the difference of total energies with and without a core hole, corrected on a surface for the hole's periodic images. Each functional takes the same structure, which r²SCAN+rVV10 in our DFT code relaxed, mostly from a learned potential's proposal. Each element's binding energies are tied to one measured line, so the functionals' agreement on their size shows little, and it's their changes between members that test them. The runs have a frozen core, and on our test molecules r²SCAN's 2p shifts of Al, Si, P and S were on average 6 to 7% larger than all-electron PySCF's, by up to 0.6 eV, and some metals' were off by as large a share or more. A small shift whose initial- and final-state parts nearly cancel can be off by a larger one. A member with unlike atoms of an element gives the sort that its note names. Unless the quantity names an element, that atom can be of another element from one member to the next, as the one that binds comes first. Outside metals each face has its own zero, its vacuum level, so a change of binding energy between faces includes that of their potentials, and spectra wouldn't show it as it stands. Members can differ in their site and coverage, and their own records have the known errors."], "members": [{"member": "amorphous Al₂O₃ with 7.2 OH per nm²", "note": "1s of C in APTES, bonded to 2 H, N and C; counted from free APTES's C bonded to 2 H, N and C; its sort is unchecked against measurements", "r²SCAN": 0.3, "HSE06": 0.33, "PBEsol": 0.23}, {"member": "amorphous SiO₂ with 4.1 OH per nm²", "note": "1s of C in APTES (which has no bond to the surface), bonded to 2 H, N and C; counted from free APTES's C bonded to 2 H, N and C; its sort is unchecked against measurements", "r²SCAN": 0.45, "HSE06": 0.45, "PBEsol": 0.39}], "agreement": {"margin": 0.1, "all methods": {"on_each_member's_sign": {"agree": 2, "disagree": 0}, "on_each_pair's_order": {"agree": 1, "disagree": 0}}, "HSE06 against r²SCAN": {"on_each_member's_sign": {"agree": 2, "disagree": 0}, "on_each_pair's_order": {"agree": 1, "disagree": 0}, "mean_difference": 0.015, "mean_absolute_difference_as_percent_of_the_mean_size": 4.0, "mean_absolute_difference_in_changes_between_members_as_percent_of_their_mean_size": 20.0}, "PBEsol against r²SCAN": {"on_each_member's_sign": {"agree": 2, "disagree": 0}, "on_each_pair's_order": {"agree": 1, "disagree": 0}, "mean_difference": -0.065, "mean_absolute_difference_as_percent_of_the_mean_size": 17.3, "mean_absolute_difference_in_changes_between_members_as_percent_of_their_mean_size": 6.7}}}, {"quantity": "shift from free APTES's C bonded to 2 H, O and C, in eV", "methods_and_checks": ["Plane-wave PAW DFT in VASP 6.6.1, as the difference of total energies with and without a core hole, corrected on a surface for the hole's periodic images. Each functional takes the same structure, which r²SCAN+rVV10 in our DFT code relaxed, mostly from a learned potential's proposal. Each element's binding energies are tied to one measured line, so the functionals' agreement on their size shows little, and it's their changes between members that test them. The runs have a frozen core, and on our test molecules r²SCAN's 2p shifts of Al, Si, P and S were on average 6 to 7% larger than all-electron PySCF's, by up to 0.6 eV, and some metals' were off by as large a share or more. A small shift whose initial- and final-state parts nearly cancel can be off by a larger one. A member with unlike atoms of an element gives the sort that its note names. Unless the quantity names an element, that atom can be of another element from one member to the next, as the one that binds comes first. Outside metals each face has its own zero, its vacuum level, so a change of binding energy between faces includes that of their potentials, and spectra wouldn't show it as it stands. Members can differ in their site and coverage, and their own records have the known errors."], "members": [{"member": "amorphous Al₂O₃ with 7.2 OH per nm²", "note": "1s of C in APTES, bonded to 2 H, O and C; counted from free APTES's C bonded to 2 H, O and C; its sort is unchecked against measurements", "r²SCAN": -0.09, "HSE06": -0.07, "PBEsol": -0.14}, {"member": "amorphous SiO₂ with 4.1 OH per nm²", "note": "1s of C in APTES (which has no bond to the surface), bonded to 2 H, O and C; the mean of 1 at 0.03 and 2 at 0.61 in r²SCAN; counted from free APTES's C bonded to 2 H, O and C; its sort is unchecked against measurements", "r²SCAN": 0.41, "HSE06": 0.43, "PBEsol": 0.35}], "agreement": {"margin": 0.1, "all methods": {"on_each_member's_sign": {"agree": 1, "disagree": 0, "too_close_to_tell": 1}, "on_each_pair's_order": {"agree": 1, "disagree": 0}}, "HSE06 against r²SCAN": {"on_each_member's_sign": {"agree": 1, "disagree": 0, "too_close_to_tell": 1}, "on_each_pair's_order": {"agree": 1, "disagree": 0}, "mean_difference": 0.02, "mean_absolute_difference_as_percent_of_the_mean_size": 8.0, "mean_absolute_difference_in_changes_between_members_as_percent_of_their_mean_size": 0.0}, "PBEsol against r²SCAN": {"on_each_member's_sign": {"agree": 1, "disagree": 0, "too_close_to_tell": 1}, "on_each_pair's_order": {"agree": 1, "disagree": 0}, "mean_difference": -0.055, "mean_absolute_difference_as_percent_of_the_mean_size": 22.0, "mean_absolute_difference_in_changes_between_members_as_percent_of_their_mean_size": 2.0}}}, {"quantity": "shift from free APTES's C bonded to 3 H and C, in eV", "methods_and_checks": ["Plane-wave PAW DFT in VASP 6.6.1, as the difference of total energies with and without a core hole, corrected on a surface for the hole's periodic images. Each functional takes the same structure, which r²SCAN+rVV10 in our DFT code relaxed, mostly from a learned potential's proposal. Each element's binding energies are tied to one measured line, so the functionals' agreement on their size shows little, and it's their changes between members that test them. The runs have a frozen core, and on our test molecules r²SCAN's 2p shifts of Al, Si, P and S were on average 6 to 7% larger than all-electron PySCF's, by up to 0.6 eV, and some metals' were off by as large a share or more. A small shift whose initial- and final-state parts nearly cancel can be off by a larger one. A member with unlike atoms of an element gives the sort that its note names. Unless the quantity names an element, that atom can be of another element from one member to the next, as the one that binds comes first. Outside metals each face has its own zero, its vacuum level, so a change of binding energy between faces includes that of their potentials, and spectra wouldn't show it as it stands. Members can differ in their site and coverage, and their own records have the known errors."], "members": [{"member": "amorphous Al₂O₃ with 7.2 OH per nm²", "note": "1s of C in APTES, bonded to 3 H and C; counted from free APTES's C bonded to 3 H and C; its sort is unchecked against measurements", "r²SCAN": 0.02, "HSE06": 0.03, "PBEsol": -0.04}, {"member": "amorphous SiO₂ with 4.1 OH per nm²", "note": "1s of C in APTES (which has no bond to the surface), bonded to 3 H and C; the mean of 2 at -0.14 and 1 at 0.86 in r²SCAN; counted from free APTES's C bonded to 3 H and C; its sort is unchecked against measurements", "r²SCAN": 0.19, "HSE06": 0.2, "PBEsol": 0.12}], "agreement": {"margin": 0.1, "all methods": {"on_each_member's_sign": {"agree": 1, "disagree": 0, "too_close_to_tell": 1}, "on_each_pair's_order": {"agree": 1, "disagree": 0}}, "HSE06 against r²SCAN": {"on_each_member's_sign": {"agree": 1, "disagree": 0, "too_close_to_tell": 1}, "on_each_pair's_order": {"agree": 1, "disagree": 0}, "mean_difference": 0.01, "mean_absolute_difference_as_percent_of_the_mean_size": 9.5, "mean_absolute_difference_in_changes_between_members_as_percent_of_their_mean_size": 0.0}, "PBEsol against r²SCAN": {"on_each_member's_sign": {"agree": 1, "disagree": 0, "too_close_to_tell": 1}, "on_each_pair's_order": {"agree": 1, "disagree": 0}, "mean_difference": -0.065, "mean_absolute_difference_as_percent_of_the_mean_size": 61.9, "mean_absolute_difference_in_changes_between_members_as_percent_of_their_mean_size": 5.9}}}, {"quantity": "shift from free APTES's C bonded to 2 H and 2 C, in eV", "methods_and_checks": ["Plane-wave PAW DFT in VASP 6.6.1, as the difference of total energies with and without a core hole, corrected on a surface for the hole's periodic images. Each functional takes the same structure, which r²SCAN+rVV10 in our DFT code relaxed, mostly from a learned potential's proposal. Each element's binding energies are tied to one measured line, so the functionals' agreement on their size shows little, and it's their changes between members that test them. The runs have a frozen core, and on our test molecules r²SCAN's 2p shifts of Al, Si, P and S were on average 6 to 7% larger than all-electron PySCF's, by up to 0.6 eV, and some metals' were off by as large a share or more. A small shift whose initial- and final-state parts nearly cancel can be off by a larger one. A member with unlike atoms of an element gives the sort that its note names. Unless the quantity names an element, that atom can be of another element from one member to the next, as the one that binds comes first. Outside metals each face has its own zero, its vacuum level, so a change of binding energy between faces includes that of their potentials, and spectra wouldn't show it as it stands. Members can differ in their site and coverage, and their own records have the known errors."], "members": [{"member": "amorphous Al₂O₃ with 7.2 OH per nm²", "note": "1s of C in APTES, bonded to 2 H and 2 C; counted from free APTES's C bonded to 2 H and 2 C; its sort is unchecked against measurements", "r²SCAN": 0.08, "HSE06": 0.09, "PBEsol": 0.01}, {"member": "amorphous SiO₂ with 4.1 OH per nm²", "note": "1s of C in APTES (which has no bond to the surface), bonded to 2 H and 2 C; counted from free APTES's C bonded to 2 H and 2 C; its sort is unchecked against measurements", "r²SCAN": 0.46, "HSE06": 0.46, "PBEsol": 0.4}], "agreement": {"margin": 0.1, "all methods": {"on_each_member's_sign": {"agree": 1, "disagree": 0, "too_close_to_tell": 1}, "on_each_pair's_order": {"agree": 1, "disagree": 0}}, "HSE06 against r²SCAN": {"on_each_member's_sign": {"agree": 1, "disagree": 0, "too_close_to_tell": 1}, "on_each_pair's_order": {"agree": 1, "disagree": 0}, "mean_difference": 0.005, "mean_absolute_difference_as_percent_of_the_mean_size": 1.9, "mean_absolute_difference_in_changes_between_members_as_percent_of_their_mean_size": 2.6}, "PBEsol against r²SCAN": {"on_each_member's_sign": {"agree": 1, "disagree": 0, "too_close_to_tell": 1}, "on_each_pair's_order": {"agree": 1, "disagree": 0}, "mean_difference": -0.065, "mean_absolute_difference_as_percent_of_the_mean_size": 24.1, "mean_absolute_difference_in_changes_between_members_as_percent_of_their_mean_size": 2.6}}}]}